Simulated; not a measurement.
{"formula": "NaTl2U3Se8", "space_group": "R3m", "property": "magnetic ground state among collinear orders", "method": {"name": "r²SCAN+rVV10", "program": "dft", "known_error": "On compounds of Ce, Yb and the actinides in our tests, it told rightly whether a magnet has a net moment or is an antiferromagnet in 29 of 41, and gave moments to 30 of 43 that have no magnetic order. Its competing phases and elements may have used any of our builds. Put on one zero, their energies agreed within 0.13 meV per atom in nine of ten, but about one magnetic run in fifty ended in another state."}, "notes": ["The moments are spins alone, and a site's is that within a sphere whose radius is about 0.4 of its atom's shortest bond.", "A label such as Se1 counts that element's sites, in the structure's order.", "The values with spin–orbit coupling rest on a further run, with no atom moved and the spins started along c. All the others leave it out. A small change in an actinide's spin doesn't show that the coupling matters little.", "The polarisation is averaged over about 0.1 eV.", "A partly filled 5f shell has several states in r²SCAN, and a calculation can end in one that is up to 0.1 eV per atom above the lowest, with another gap and another ranking of the magnetic orders.", "The moments on uranium are the spins alone, without the orbital moment, which opposes the spin and is usually as large or larger. The real moments on uranium, and their order, may be quite different, or they may vanish.", "r²SCAN+rVV10 can give a metal moments that are too large, or that the real one lacks, and can choose the wrong order."], "caution": "Some of these results are doubtful; see the notes after them.", "structure": {"cell": {"a": 8.396, "c": 22.875}, "sites": [["Na", "3a", 0, 0, 0], ["Tl", "3a", 0, 0, 0.2563], ["Tl", "3a", 0, 0, 0.629], ["U", "9b", 0.1676, 0.8324, 0.46], ["Se", "3a", 0, 0, 0.3956], ["Se", "3a", 0, 0, 0.8635], ["Se", "9b", 0.1571, 0.8429, 0.7274], ["Se", "9b", 0.1796, 0.8204, 0.1918]], "relaxed_in": "r²SCAN+rVV10", "starting_structure": "a calculated one from the Alexandria database"}, "values": {"magnetic_order": "ferromagnetic", "kind_of_order_is_decided_in_this_method": false, "net_moment_μB_per_formula_unit": 5.0, "magnetisation_T": 0.13, "site_moments_μB": {"U": [1.9, 1.74], "Se1": -0.08, "Se2": -0.08, "Se3": -0.09, "Se4": -0.1}, "spin_polarisation_at_fermi_level_percent": 100, "whole_band_gap_of_the_insulating_spin_eV": 1.73, "with_spin_orbit": {"sizes_of_spin_moments_μB": {"U": {"from": 1.6, "to": 1.74}}, "net_spin_moment_μB_per_formula_unit": 4.7}, "without_it_on_the_same_k_points": {"sizes_of_spin_moments_μB": {"U": {"from": 1.74, "to": 1.89}}, "net_spin_moment_μB_per_formula_unit": 5.0}, "list_of_orders": [{"order": "spins opposed in none of the U–U pairs at 4.17 Å, none at 4.21 Å and all at 8.02 Å", "energy_meV_per_magnetic_atom": -0.3}, {"order": "parallel spins", "energy_meV_per_magnetic_atom": 0}, {"order": "spins opposed in 2/3 of the U–U pairs at 4.17 Å, none at 4.21 Å and 1/3 at 8.02 Å", "energy_meV_per_magnetic_atom": 2.5}, {"order": "spins opposed in none of the U–U pairs at 4.17 Å, 2/3 at 4.21 Å and 2/3 at 8.02 Å", "energy_meV_per_magnetic_atom": 8.5}]}, "ground_state": {"method": "r²SCAN+rVV10", "program": "dft", "energy_above_hull_meV_per_atom": 81}, "notes_on_the_results": {"notes": ["By their coarse meshes of k-points, the list's energies can be several meV off.", "The magnetic order is undecided, since an order that lay near or below parallel spins in rougher runs has no final run on this structure. The values are for the lowest that has one.", "This is the lowest state found from seven collinear starts. The list's distances and energies, per U, are from rougher runs with fewer k-points, on the structure to which parallel spins first relaxed. With the two compared states relaxed and with the full k-points, the best other state (spins opposed in 2/3 of the pairs at 4.17 Å, none at 4.21 Å and 1/3 at 8.02 Å) lies 8.8 meV per U higher. The list leaves out further states, from +10.8 up.", "Parallel spins gain 13.9 meV per U by a distortion that changes the crystal's symmetry, to which an opposed order led. Much of that gain may come from another filling of the f orbitals, and not from the atoms' moves.", "A distortion to a lower symmetry strains the crystal by up to 0.7% and shifts atoms by up to 0.03 Å, which is averaged out in the structure that is given. Before that averaging, 2/3 of U has 6 Se at 2.77 to 2.88 Å and 1/3 has 6 Se at 2.79 to 2.93 Å.", "Another order, which lay 0.3 meV per U below parallel spins in the rougher runs, has no final run on this state's structure. So their lead may be smaller.", "It is a half-metal, with its gap in the minority spin. r²SCAN puts the filled 5f levels of uranium too high and the empty ones too low, which can close a gap, and then makes its magnetic order and spin polarisation unreliable.", "The ground state's bands, in r²SCAN+rVV10, touch or overlap only slightly, and that functional can close a real gap."]}}